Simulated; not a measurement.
{"material": "ZnO with Li on 25% of the cation sites and Sc on 25% of the cation sites, stress-free", "wanted": "its permittivity, stiffness and piezoelectric constants", "series": ["ZnO with 12 Li on cation sites and 12 X on cation sites, in a cell of 48 formula units, stress-free: the element X changes", "ZnO with n Li on cation sites and n Sc on cation sites, in a cell of 48 formula units, stress-free: the number n changes"], "method": "Plane-wave PAW DFT in our DFT code, at 0 K, in a neutral periodic cell of 48 formula units, Zn24Li12Sc12O48, with a smooth cutoff centred at 570 eV (510 in HSE06). Structures were searched with the learned potential PET-MAD, and relaxed on the forces of r²SCAN+rVV10. The cations are in one fixed quasi-random arrangement. The cell's a and c are relaxed, and it keeps its hexagonal shape. Values in r²SCAN, PBEsol, LDA and HSE06 are each relaxed again in that functional, on its own lattice. Gaps are between the last filled and the first empty level on four k-points that include Γ, after a search for lower electronic states. Optical permittivities and Born charges are by perturbation theory, on k-points that our DFT code refines. The ions' harmonic response, the stiffness and the Berry phases are by finite differences on a shifted 2×2×2 k-mesh, and in HSE06 on those four points.", "definitions": "Permittivities are relative and at fixed strain, stiffnesses are at fixed field, and piezoelectric constants are the proper ones. All are those of one domain, with no part from moving walls, hopping defects or a change of phase. Axis 3 is c, from a cation to the anion that it bonds along c, and the tensors are averaged about it. d33f = e33/C33 and e31f = e31 − e33·C13/C33 are a clamped film's, kt² = e33²/(e33² + ε₀·ε33·C33), and the sound speed is the longitudinal one at open circuit. The effective polar frequency is that at which one vibration with all the Born charges' strength would give the ions' part of the permittivity. The shifts are means along axis 3, for a field or a strain along it, and linearity is tested only there. Coordinations are Hoppe's effective ones.", "known_errors": ["Mean errors of r²SCAN+rVV10 against measurements at room temperature, with marks that were set beforehand: undoped wurtzites' stiffness, 5% on 15 values (mark 10%); undoped wurtzites' piezoelectric constants, 17% on 6 values (mark 20%); undoped wurtzites' static permittivity, 8% on 5 values (mark 15%); d33 in wurtzite alloys other than AlScN, 57% on 4 values (mark 30%), which misses; their gain in d33, 37% on 6 changes with doping (mark 50%); wurtzites' optical permittivity, 12% on 11 values (mark 10%) and 37% on 5 changes with doping (mark 50%), which misses.", "For ZnO and its alloys alone, the sizes were off by these amounts: static permittivity +12 to +18% (2 values); constants e +9 to +43% (3 values); constants d +71 to +122% (2 values); stiffness −19 to +14% (5 values); optical permittivity +13 to +20% (7 values).", "Most alloys' measured values are films' or resonators', and laboratories differ by up to about half, so that error may not all be the method's. Strained films, GaN's piezoelectric constants and hosts other than AlN, GaN and ZnO weren't checked against measurements.", "Against denser k-meshes, in three alloys, the semilocal permittivities, stiffnesses and e33 moved by 0.2% at most, and the shears' e by under 2%.", "In 8 polar cells VASP, along our DFT code's patterns of shifts, differed on average by 12.6% in the ions' part of ε33, 1.2% in e33 and 0.3% in C33.", "In 12 nitride alloys, the standard deviation between two or three quasi-random arrangements was 0 to 8% in e33, 1 to 12% in d33f and 0 to 5% in ε33."], "doubts": ["Some of these results are doubtful; see the notes after them."], "phases": {"wurtzite": {"static_permittivity_33": {"r²SCAN+rVV10": 18.64, "r²SCAN": 15.95, "PBEsol": 16.85, "LDA": 16.34, "HSE06": 15.41}, "static_permittivity_11": {"r²SCAN+rVV10": 8.83, "r²SCAN": 8.97, "PBEsol": 9.49, "LDA": 9.13, "HSE06": 8.77}, "optical_permittivity_33": {"r²SCAN+rVV10": 3.88, "r²SCAN": 3.83, "PBEsol": 4.24, "LDA": 4.22, "HSE06": 3.52}, "optical_permittivity_11": {"r²SCAN+rVV10": 3.78, "r²SCAN": 3.75, "PBEsol": 4.12, "LDA": 4.11, "HSE06": 3.46}, "e33_C_per_m2": {"r²SCAN+rVV10": 3.37, "r²SCAN": 2.75, "PBEsol": 2.71, "LDA": 2.92, "HSE06": 2.61}, "e31_C_per_m2": {"r²SCAN+rVV10": -0.63, "r²SCAN": -0.53, "PBEsol": -0.53, "LDA": -0.61, "HSE06": -0.42}, "e15_C_per_m2": {"r²SCAN+rVV10": -0.22, "r²SCAN": -0.26, "PBEsol": -0.27, "LDA": -0.29, "HSE06": -0.23}, "d33_pm_per_V": {"r²SCAN+rVV10": 1100.1, "r²SCAN": 114.0, "PBEsol": 106.6, "LDA": 148.0, "HSE06": 85.2}, "d31_pm_per_V": {"r²SCAN+rVV10": -445.1, "r²SCAN": -46.1, "PBEsol": -43.3, "LDA": -61.5, "HSE06": -33.3}, "d15_pm_per_V": {"r²SCAN+rVV10": -4.0, "r²SCAN": -5.1, "PBEsol": -5.7, "LDA": -5.8, "HSE06": -4.2}, "d33f_pm_per_V": {"r²SCAN+rVV10": 39.01, "r²SCAN": 27.28, "PBEsol": 27.14, "LDA": 27.47, "HSE06": 26.06}, "e31f_C_per_m2": {"r²SCAN+rVV10": -4.65, "r²SCAN": -3.11, "PBEsol": -3.02, "LDA": -3.47, "HSE06": -2.74}, "thickness_coupling_kt2_percent": {"r²SCAN+rVV10": 44.3, "r²SCAN": 34.7, "PBEsol": 33.0, "LDA": 35.7, "HSE06": 33.2}, "C33_GPa": {"r²SCAN+rVV10": 86, "r²SCAN": 101, "PBEsol": 100, "LDA": 106, "HSE06": 100}, "C11_GPa": {"r²SCAN+rVV10": 151, "r²SCAN": 149, "PBEsol": 144, "LDA": 155, "HSE06": 150}, "C12_GPa": {"r²SCAN+rVV10": 105, "r²SCAN": 97, "PBEsol": 94, "LDA": 105, "HSE06": 91}, "C13_GPa": {"r²SCAN+rVV10": 103, "r²SCAN": 95, "PBEsol": 92, "LDA": 104, "HSE06": 89}, "C44_GPa": {"r²SCAN+rVV10": 56, "r²SCAN": 52, "PBEsol": 48, "LDA": 50, "HSE06": 55}, "sound_speed_along_c_km_per_s": {"r²SCAN+rVV10": 5.93, "r²SCAN": 5.95, "PBEsol": 5.83, "LDA": 6.02, "HSE06": 5.89}, "gap_eV": {"r²SCAN+rVV10": 1.95, "r²SCAN": 2.02, "PBEsol": 1.54, "LDA": 1.63, "HSE06": 3.17}, "lattice_constants_A": {"r²SCAN+rVV10": [3.399, 4.635], "r²SCAN": [3.382, 4.746], "PBEsol": [3.372, 4.745], "LDA": [3.335, 4.661], "HSE06": [3.388, 4.771]}, "what_explains_them_in_r²SCAN+rVV10": {"c_over_a": 1.364, "mean_u": 0.4394, "least_and_most_buckling_of_a_column_A": [0.2, 0.43], "volume_per_cation_site_A3": 23.19, "density_g_per_cm3": 4.416, "by_element": {"Zn": {"coordination": 3.9, "bond_A": 1.979, "bader_charge_e": 1.28, "born_charge_11_33_e": [2.02, 2.18], "shift_against_O_pm_per_MV_per_cm": 0.99, "shift_against_O_pm_per_percent_of_strain": 2.98}, "Li": {"coordination": 3.6, "bond_A": 1.965, "bader_charge_e": 0.89, "born_charge_11_33_e": [1.03, 1.07], "shift_against_O_pm_per_MV_per_cm": 0.78, "shift_against_O_pm_per_percent_of_strain": 2.48}, "Sc": {"coordination": 4.4, "bond_A": 2.025, "bader_charge_e": 2.03, "born_charge_11_33_e": [3.19, 3.6], "shift_against_O_pm_per_MV_per_cm": 0.73, "shift_against_O_pm_per_percent_of_strain": 1.59}, "O": {"coordination": 4.0, "bond_A": 1.997, "bader_charge_e": -1.37, "born_charge_11_33_e": [-2.07, -2.25]}}, "largest_shear_stress_that_the_held_shape_leaves_GPa": 0.4, "effective_polar_frequency_11_33_per_cm": [414, 263], "ions'_part_of_the_permittivity_33": {"linear": 14.76, "between fields of ±1 MV/cm": 14.82}, "with_the_ions_clamped": {"e33_C_per_m2": -0.23, "C33_GPa": 240}, "ions'_part_of_e33_C_per_m2": {"linear": 3.6, "between strains of ±0.5%": 3.6}}}}, "changes": {"from": "ZnO, stress-free", "the wurtzite phase's static permittivity along c": {"r²SCAN+rVV10": 9.12, "r²SCAN": 6.3, "PBEsol": 5.99, "LDA": 6.23, "HSE06": 6.37, "methods_agree_on_the_sign": "yes"}, "the wurtzite phase's e33, in C/m²": {"r²SCAN+rVV10": 2.04, "r²SCAN": 1.49, "PBEsol": 1.46, "LDA": 1.6, "HSE06": 1.45, "methods_agree_on_the_sign": "yes"}, "the wurtzite phase's d33 with its plane clamped, in pm/V": {"r²SCAN+rVV10": 33.06, "r²SCAN": 21.57, "PBEsol": 21.39, "LDA": 21.96, "HSE06": 20.76, "methods_agree_on_the_sign": "yes"}, "the wurtzite phase's thickness coupling kt², in %": {"r²SCAN+rVV10": 35.7, "r²SCAN": 26.9, "PBEsol": 26.1, "LDA": 28.2, "HSE06": 26.1, "methods_agree_on_the_sign": "yes"}, "the wurtzite phase's C33, in GPa": {"r²SCAN+rVV10": -137, "r²SCAN": -120, "PBEsol": -117, "LDA": -133, "HSE06": -119, "methods_agree_on_the_sign": "yes"}}, "r²SCAN+rVV10_structure_of_the_wurtzite_phase": {"cell_A": [[10.196, 0.0, 0.0], [0.0, 11.774, 0.0], [0.0, 0.0, 9.271]], "fractional_positions": {"Zn": "0.0006 0.0038 0.0200; 0.1664 0.2451 0.0212; 0.0080 0.0055 0.4796; 0.1666 0.2501 0.4814; 0.0133 0.1660 0.7402; 0.1939 0.4045 0.7580; 0.0022 0.6646 0.2489; 0.0015 0.4925 0.5194; 0.9925 0.6647 0.7496; 0.3233 0.1586 0.2560; 0.4953 0.4069 0.2346; 0.4949 0.2452 0.5305; 0.4908 0.9279 0.2423; 0.4875 0.9686 0.7715; 0.8421 0.2346 0.9993; 0.6622 0.0030 0.4952; 0.8325 0.2402 0.5014; 0.6734 0.1670 0.7643; 0.8303 0.4056 0.7535; 0.6602 0.4898 0.9842; 0.8389 0.9202 0.2551; 0.6645 0.4916 0.5154; 0.8317 0.7479 0.4871; 0.6849 0.6577 0.7690", "Li": "0.0078 0.1637 0.2621; 0.1674 0.4110 0.2478; 0.1670 0.9276 0.2537; 0.1699 0.9472 0.7562; 0.3171 0.0094 0.0092; 0.3251 0.0078 0.5024; 0.3093 0.1571 0.7423; 0.4958 0.4244 0.7607; 0.3325 0.4929 0.0135; 0.3293 0.6464 0.7721; 0.6770 0.9902 0.0077; 0.8432 0.7615 0.0117", "Sc": "0.0068 0.4972 0.9803; 0.1589 0.7650 0.9725; 0.1644 0.7568 0.5195; 0.4861 0.2487 0.9665; 0.5047 0.7598 0.9659; 0.3300 0.6704 0.2227; 0.3341 0.4929 0.4853; 0.5046 0.7538 0.5271; 0.6609 0.1592 0.2300; 0.8395 0.4102 0.2434; 0.6719 0.6645 0.2268; 0.8389 0.9211 0.7442", "O": "0.9959 0.0018 0.2331; 0.1655 0.2514 0.2313; 0.9966 0.1700 0.4704; 0.1607 0.4239 0.4607; 0.9984 0.0042 0.7039; 0.1636 0.2557 0.6997; 0.0047 0.1660 0.9598; 0.1730 0.4160 0.9715; 0.9980 0.5026 0.2025; 0.1600 0.7476 0.2074; 0.9998 0.6607 0.4739; 0.1611 0.9091 0.4660; 0.9947 0.4958 0.7404; 0.1650 0.7393 0.7370; 0.9936 0.6675 0.9691; 0.1591 0.9244 0.9639; 0.3305 0.9992 0.2159; 0.4951 0.2451 0.1978; 0.3385 0.1755 0.4675; 0.5080 0.4096 0.4605; 0.3284 0.0011 0.7026; 0.5147 0.2558 0.7426; 0.3226 0.1695 0.9575; 0.4932 0.4205 0.9810; 0.3384 0.5049 0.2415; 0.5051 0.7521 0.2046; 0.3369 0.6744 0.4571; 0.5105 0.9071 0.4632; 0.3361 0.5005 0.6986; 0.5110 0.7332 0.7418; 0.3324 0.6739 0.9920; 0.5078 0.9214 0.9712; 0.6684 0.9910 0.2235; 0.8315 0.2453 0.2206; 0.6615 0.1688 0.4557; 0.8340 0.4166 0.4653; 0.6672 0.0070 0.7160; 0.8343 0.2468 0.7208; 0.6678 0.1633 0.9902; 0.8330 0.4089 0.9877; 0.6687 0.4937 0.2168; 0.8373 0.7501 0.2338; 0.6607 0.6595 0.4563; 0.8288 0.9139 0.4839; 0.6738 0.4976 0.7321; 0.8319 0.7461 0.7082; 0.6747 0.6636 0.9929; 0.8407 0.9165 0.9577"}}, "notes_on_the_results": {"doubts": ["The wurtzite phase's softest strain has a modulus of 2 GPa in r²SCAN+rVV10, 20 GPa in r²SCAN, 21 GPa in PBEsol, 16 GPa in LDA and 25 GPa in HSE06, so the constants d that involve it are uncertain."]}, "run_times": ["one phase's search with PET-MAD, and its r²SCAN+rVV10 relaxations in our DFT code, 2 runs (96 atoms): 173 to 348 s each on 8 vCPUs (AMD EPYC).", "r²SCAN+rVV10 relaxations and responses to fields and strains, for 1 phase, in our DFT code (96 atoms): 4,133 s on 16 vCPUs (Intel Xeon).", "the phases relaxed again in r²SCAN, in our DFT code, with steps from PET-MAD (96 atoms): 62 s on 8 vCPUs (AMD EPYC).", "r²SCAN relaxations and responses to fields and strains, for 1 phase, in our DFT code (96 atoms): 1,647 s on 16 vCPUs (AMD EPYC).", "the phases relaxed again in PBEsol, in our DFT code, with steps from PET-MAD (96 atoms): 51 s on 8 vCPUs (AMD EPYC).", "PBEsol relaxations and responses to fields and strains, for 1 phase, in our DFT code (96 atoms): 1,736 s on 16 vCPUs (AMD EPYC).", "the phases relaxed again in LDA, in our DFT code, with steps from PET-MAD (96 atoms): 75 s on 8 vCPUs (AMD EPYC).", "LDA relaxations and responses to fields and strains, for 1 phase, in our DFT code (96 atoms): 1,073 s on 16 vCPUs (AMD EPYC).", "HSE06 relaxations and responses to fields and strains, for 1 phase, in our DFT code (96 atoms): 8,832 s on 16 vCPUs (Intel Xeon)."]}